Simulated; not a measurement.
{"formula": "La4PtO7", "space_group": "C2/m", "property": "relaxed structure and formation energy", "method": {"name": "r²SCAN", "program": "dft", "known_error": "On oxides and halides in our tests, it missed measured formation enthalpies by 0.07 eV per atom and volumes by 1% on average. Its competing phases and elements may have used any of our builds. Put on one zero, their energies agreed within 0.13 meV per atom in nine of ten, but about one magnetic run in fifty ended in another state."}, "notes": ["A learned potential took the relaxation's first steps, and DFT finished it. No distortion of lower symmetry was looked for, except any that an order of spins or orbitals brings, so the crystal may be unstable against one.", "The values with spin–orbit coupling rest on a further run, with no atom moved. All the others leave it out.", "The hull is built from a list of measured and predicted phases of these elements, in the same method. Most of those were relaxed by a learned potential and then loosely by DFT, which in a few left the potential's cell as it was.", "In our tests the cohesive energies of 22 transition metals missed by 0.4 eV per atom on average, and a compound carries its elements' errors in proportion.", "A label such as La1 counts that element's sites, in the structure's order.", "The formation energy is relative to double hcp La, fcc Pt and O₂ molecules."], "caution": "Some of these results are doubtful; see the notes after them.", "values": {"formation_energy_eV_per_atom": -3.187, "energy_above_hull_meV_per_atom": 14, "cohesive_energy_eV_per_atom": 6.63, "band_gap_eV": 0.73, "gap_is_direct": false, "least_direct_gap_eV": 1.39, "density_g_per_cm3": 7.67, "volume_Å3_per_atom": 15.56, "magnetic_order": "none", "formation_energy_with_spin_orbit_eV_per_atom": -3.187, "band_gap_with_spin_orbit_eV": 0.66, "least_direct_gap_with_spin_orbit_eV": 1.37, "dimensions_of_bonding": 3, "is_polar": false, "nearest_neighbours_Å": {"Pt–O": 2.03, "La–O": 2.3}, "neighbours": {"La1": "7 O at 2.30 to 2.78 Å and 2 Pt at 3.28 Å [1 more O at 3.49 Å]", "La2": "8 O (5 at 2.38 to 2.51 and 3 at 2.83 to 2.96 Å) [LaO₈ cube]", "Pt": "4 O (2 at 2.03 and 2 at 2.04 Å) and 4 La at 3.28 Å [PtO₄ square]", "O1": "2 Pt at 2.03 Å (180° apart) and 4 La (2 at 2.58 and 2 at 2.96 Å)", "O2": "1 Pt at 2.04 Å and 5 La (1 at 2.51, 2 at 2.78 and 2 at 2.83 Å)", "O3 and O4": "4 La at 2.30 to 2.51 Å"}, "shortest_distances_of_other_pairs_Å": {"La–La": 3.62}, "lowest_mixture_of_other_formulas": [{"formula": "La2O3", "space_group": "P-3m1", "share_of_atoms": 0.625, "formation_energy_eV_per_atom": -3.683, "structure_is_from": "the Materials Project"}, {"formula": "La2Pt2O5", "space_group": "P4_2/m", "share_of_atoms": 0.375, "formation_energy_eV_per_atom": -2.38, "structure_is_by_analogy": true}], "energy_above_that_mixture_meV_per_atom": 7}, "structure": {"cell": {"a": 13.441, "b": 4.053, "c": 9.372, "beta": 132.99}, "sites": [["La", "4i", 0.2497, 0, 0.8395], ["La", "4i", 0.4159, 0, 0.6142], ["Pt", "2a", 0, 0, 0], ["O", "2b", 0, 0.5, 0], ["O", "4i", 0.0893, 0, 0.891], ["O", "4i", 0.2022, 0, 0.5525], ["O", "4i", 0.3693, 0, 0.3067]], "relaxed_in": "r²SCAN", "before_relaxation": {"source": "a calculated one, made by putting other elements into a structure from the Materials Project or the Crystallography Open Database and relaxing it with the learned potential PET-OMat", "space_group": "C2/m", "cell": {"a": 13.396, "b": 4.082, "c": 9.438, "beta": 132.76}, "sites": [["La", "4i", 0.2488, 0, 0.8376], ["La", "4i", 0.415, 0, 0.6113], ["Pt", "2a", 0, 0, 0], ["O", "2b", 0, 0.5, 0], ["O", "4i", 0.0921, 0, 0.893], ["O", "4i", 0.2015, 0, 0.5515], ["O", "4i", 0.3697, 0, 0.3096]]}}, "notes_on_the_results": {"notes": ["Through its 7 O, La1 shares a face with 1 La, edges with 9 La and 2 Pt, and corners with 3 La and 1 Pt. Through its 8 O, La2 shares a face with 1 La, edges with 10 La and 2 Pt, and corners with 3 La. Through its 4 O, Pt shares edges with 8 La, and corners with 2 La and 2 Pt (Pt–O–Pt 180°).", "The crystal lies 14 meV per atom above another structure of this formula, one built by analogy in space group P-1. That structure has a formation energy of −3.201 eV per atom and 15.7 Å³ per atom, and is listed with 24 atoms in its primitive cell. On its own mesh of k-points, that structure's gap is 1.6 eV in r²SCAN.", "The relaxed crystal is itself among the listed phases, one from Alexandria.", "No moments survive from a start with parallel spins.", "The band gap is indirect, from the zone-boundary point k = (0.5, 0.5, 0) to the zone-boundary point k = (1, 0, −0.5). The least direct gap lies at a point near k = (0.78, 0, −0.22). Here k is in the reciprocal axes of the conventional cell.", "In our tests on compounds of Rh, Ir, Pd, Pt or Au with oxygen or a halogen, so narrow a gap in r²SCAN was typically 45 to 65% narrower than HSE06's, which may itself be too wide."]}, "run_times": {"relaxation_and_ground_state": ["The learned potential PET-MAD, first guess at the structure, which DFT may not use (12 atoms): 11 s on 4 vCPUs (AMD EPYC).", "r²SCAN single point, 3 runs (12 atoms): from 11 s (72 k-points) to 17 s (192 k-points) on 4 vCPUs (AMD EPYC), summing to 45 s.", "r²SCAN relaxation (12 atoms, 120 k-points, 6 steps): 16 s on 16 vCPUs (AMD EPYC).", "r²SCAN single point with band energies (12 atoms, 144 k-points, bands at 182 k-points): 13 s on 16 vCPUs (AMD EPYC).", "r²SCAN single point with band energies (12 atoms, 144 k-points, bands at 37 k-points): 22 s on 4 vCPUs (AMD EPYC).", "r²SCAN+SOC single point with band energies (12 atoms, 72 k-points, bands at 13 k-points): 13 s on 16 vCPUs (AMD EPYC).", "Together these used 16 vCPU-minutes."]}}